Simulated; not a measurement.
{"formula": "BAsO4", "space_group": "I-4", "property": "point defect", "of": {"defect": "C on O's site"}, "method": {"name": "HSE06 supercell at one k-point, with the atoms held where r²SCAN left them after a search in PBEsol, and corrected for its size", "program": "VASP 6.6.1, with our DFT code for the band gap and the permittivities, and pydefect 0.10.1 for the correction"}, "notes": ["Charges from +4 to −2 were calculated, in a supercell of 78 atoms whose images lie 10.0 Å apart. There, at one mean-value k-point, away from Γ, VASP relaxed 25 defect structures with PBEsol, and then, with r²SCAN, the best at each charge that the defect held. A relaxation stops, often at its first step in the second functional, once it is predicted to gain under 4 meV more in the first or 8 meV in the second, and that gain is counted. One that runs out of steps may have up to 50 meV left. The size correction (after Kumagai and Oba) uses a static permittivity of 5.1 to 6.0 by axis.", "The remaining notes are on the crystal's structure and ground state.", "The gap in r²SCAN is typically 20 to 30% too narrow, by our tests."], "caution": "Some of these results are doubtful; see the notes after them.", "structure": {"cell": {"a": 4.486, "c": 6.813}, "sites": [["B", "2a", 0, 0, 0], ["As", "2c", 0, 0.5, 0.25], ["O", "8g", 0.1579, 0.2246, 0.1175]], "relaxed_in": "r²SCAN", "starting_structure": "a measured one from the Crystallography Open Database"}, "values": {"host_band_gap_eV": 6.86, "stable_charges": [4, 2, 0, -2], "further_charges_may_be_stable": true, "transition_levels": [{"charges": "+4/+2", "above_valence_band_eV": 1.3, "below_conduction_band_eV": 5.56}, {"charges": "+2/0", "above_valence_band_eV": 2.55, "below_conduction_band_eV": 4.31}, {"charges": "0/-2", "above_valence_band_eV": 4.95, "below_conduction_band_eV": 1.91}]}, "ground_state": {"method": "r²SCAN", "program": "our DFT code", "energy_above_hull_meV_per_atom": 0, "magnetic_order": "none"}, "notes_on_the_results": {"notes": ["VASP then ran HSE06 on eight of the defect's structures and on the perfect cell, with the atoms held. Those are the states that were stable in r²SCAN or might become so, and the hybrid hasn't tested any other charge. The valence-band top is the perfect cell's highest level, moved by r²SCAN's step from its k-point to the true top, and the gap of 6.9 eV is HSE06's by our DFT code.", "As the Fermi level rises through the gap, the defect's charge goes from +4 to +2, then 0, then −2. (+4/+2) lies 1.30 eV above the valence-band top and 5.56 eV below the conduction-band bottom. It takes more than one electron at once (negative U), and there the charge +3 lies 0.42 eV higher. (+2/0) lies 2.55 eV above the valence-band top and 4.31 eV below the conduction-band bottom. It takes more than one electron at once, but there the charge +1 lies 0.02 eV higher, so near that a negative U isn't shown. (0/−2) lies 4.95 eV above the valence-band top and 1.91 eV below the conduction-band bottom. It takes more than one electron at once (negative U), and there the charge −1 lies 0.37 eV higher.", "Counting from the valence-band top, the study from r²SCAN's energies, in the same gap, has (+4/+2) at 1.28 eV; (+2/+1) at 2.51 eV; (+1/0) at 2.57 eV; (0/−2) at 4.85 eV.", "At a charge of −2, it has 1 O at 1.18 Å and 1 B at 1.60 Å, where O had 1 B at 1.47 Å and 1 As at 1.69 Å (of which 1 As is now 2.84 Å away), and lies 1.7 Å off the site, and one O atom has moved 1.3 Å off its site. At a charge of 0, it has 1 O at 1.18 Å and 1 B at 1.59 Å, where O had 1 B at 1.47 Å and 1 As at 1.69 Å (of which 1 As is now 2.08 Å away), and lies 1.2 Å off the site, and one O atom has moved 1.4 Å off its site. At a charge of +2, it has 1 O at 1.23 Å and 1 B at 1.58 Å, where O had 1 B at 1.47 Å and 1 As at 1.69 Å (of which 1 As is now 2.08 Å away), and lies 1.4 Å off the site. At a charge of +4, it has 1 O at 1.12 Å and 1 B at 1.63 Å, where O had 1 B at 1.47 Å and 1 As at 1.69 Å (of which 1 As is now 3.38 Å away), and lies 0.4 Å off the site, and one O atom has moved 2.6 Å off its site.", "At a charge of +3, HSE06 leaves a force of 0.9 eV/Å, net of any in the perfect cell, on an atom of a localised state that misses being stable by 0.42 eV, so that state might gain up to some tenths of an eV by relaxing.", "No charge more positive than +4 was calculated, though it may reach one, so a level may be missing. Only the nearest neighbours are listed, so longer bonds may be left out.", "HSE06 often makes so wide a gap too narrow, by a few tenths of an eV or, in the widest, by over 2 eV, so levels may lie further from one edge or both than is given, and one just inside the true gap may be missed.", "The remaining notes are on the crystal's structure and ground state.", "An estimate puts this formula's other structure higher. It rests on a stored DFT result in our DFT code's r²SCAN+rVV10, shifted by a fit to the scale of our DFT code's r²SCAN. Only the shift depends on a structure that a learned potential relaxed."], "on_the_method": {"known_error": "Only two deep acceptors' levels were checked, which were 0.06 and 0.13 eV deeper than measured."}}, "run_times": {"this_property": ["Our DFT code, r²SCAN single point (6 atoms, 5×5×5 k-mesh): 4 s on 4 vCPUs (Intel Xeon 6975P-C).", "Our DFT code, HSE06 single point with band energies (6 atoms, 75 k-points, bands at 2 k-points): 12 s on 16 vCPUs (Intel Xeon).", "Our DFT code, r²SCAN single point with band energies (6 atoms, 7×7×7 k-mesh, bands at 4 k-points): 6 s on 4 vCPUs (Intel Xeon).", "Our DFT code, r²SCAN DFPT Γ-point phonons, permittivity and Born charges with their ground state (6 atoms, 5×5×5 k-mesh, further k-points of its own for the field's response): 17 s on 4 vCPUs (AMD EPYC).", "pydefect, finite-size charge corrections, 37 runs: 2 to 4 s each on 4 vCPUs, summing to 83 s.", "Its runs, timed or not, include those on the perfect crystal, and the semilocal search for the defect's structures."]}}